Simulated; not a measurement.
{"formula": "VIrSi", "space_group": "P-6m2", "property": "optical response and colour of a metal", "method": {"name": "r²SCAN", "program": "dft", "known_error": "In our tests on 21 metals, its reflectance near 633 nm missed the measured one by 4 percentage points in the median, but by 19 to 28 in copper, TiN and AuAl₂, and in an earlier test by 38 in VN."}, "notes": ["The spectrum is that of independent particles, without local fields or spin–orbit coupling. The free electrons' damping isn't calculated, but taken as 0.1 eV. The transitions between bands are smeared by 0.1 eV, and their lifetimes, which would smooth peaks and dips, are left out.", "A reflectance is a flat surface's at normal incidence, and the colour is that of its mirror reflection in daylight. They and ε are means over polarisations. The film is free-standing and has that mean ε, and the sunlight is AM1.5G. The sphere is far smaller than the wavelength, and a value for a range is a mean over photon energy. The dip is the lowest clear local minimum from 390 to 750 nm, and its place is only rough.", "These are the figures of the magnetic order that is given, and can change much with that order. The plasma energy and colour can be far off if the moments are false.", "The lowest plasmon is taken as the first energy at which ε₁ rises through zero with an ε₂ under 2, or under 5 if that zero is sharp. The strongest peak of energy loss can lie far higher. Over 8 eV ε₁ often grazes zero, so the plasmon can be many eV wide, and another zero could have counted. Its energy hasn't been tested against measurement."], "caution": "The crystal's structure or ground state is in some doubt; see the notes after the results.", "values": {"unscreened_plasma_energy_of_free_electrons_eV": 4.21, "least_unscreened_plasma_energy_over_polarisations_eV": 3.33, "polarisation_of_plasmon_and_onset": "across c", "lowest_plasmon_eV": 22.26, "interband_onset_eV": null, "reflectance_percent": {"450 nm": 55, "550 nm": 50, "633 nm": 52, "650 nm": 54}, "permittivity_at_633_nm": {"ε1": 4.9, "ε2": 22}, "dip_in_reflectance": {"wavelength_nm": 570, "reflectance_percent": 49}, "interband_ε2": {"0.5 eV": 23, "0.75 eV": 28, "1 eV": 35, "1.25 eV": 20, "1.5 eV": 26, "2 eV": 21, "3 eV": 20, "5 eV": 13}, "colour_CIELAB": {"L*": 76, "a*": 2, "b*": -5, "C*": 5}, "sunlight_absorbed_by_an_opaque_piece_percent": 45, "daylight_through_a_10_nm_film_percent": 21, "width_of_hyperbolic_range_eV": 0.0, "absorption_of_a_small_sphere_in_water_um2_per_um3": {"400 to 700 nm": 10, "700 to 1350 nm": 4.2}, "mean_interband_ε2_from_800_to_2500_nm": 27}, "structure": {"cell": {"a": 4.126, "c": 2.773}, "sites": [["V", "1a", 0, 0, 0], ["Ir", "1d", "1/3", "2/3", 0.5], ["Si", "1f", "2/3", "1/3", 0.5]], "relaxed_in": "r²SCAN", "starting_structure": "a calculated one from the Alexandria database"}, "ground_state": {"method": "r²SCAN", "program": "dft", "energy_above_hull_meV_per_atom": 136, "magnetic_order": "antiferromagnetic"}, "notes_on_the_results": {"notes": ["The free electrons' plasma energy is 4.21 eV (4.6 across c and 3.3 along c). The plasmon is given for light polarised across c, where the crystal conducts best. That polarisation's ε₁ first rises through zero at 0.80 eV, but with an ε₂ of 24 that is too damped to count as a plasmon. The lowest zero that is sharp, or has little loss, is the plasmon at 22.26 eV.", "Up to 8 eV, the mean ε₂ of the transitions between bands has local peaks of 34 at 1.0 eV, 30 at 1.7 eV and 27 at 2.6 eV. For light polarised across c, the ε₂ of the transitions between bands is already over 1 at 0.3 eV, the lowest energy that is looked at, so no onset is given. A clear window, in which it stays under 1 just above the plasmon, is looked for only where the plasmon lies under 5 eV.", "The absorption of a small sphere of it in water has no strong, clear peak between 0.5 and 5 eV, but rises to 40 μm² per μm³ by 5 eV. The sphere's plasmon needs ε₁ near −3.5 and a small ε₂.", "From 0.47 eV to 0.80 eV, ε₁ is negative for one polarisation and positive for another, and that is the widest of several such stretches. But to count as hyperbolic it has to be larger in size than ε₂ in both, and no such range is 0.05 eV wide. Within that stretch it comes nearest at 0.56 eV, where ε is −35 + 31i across c and 20 + 42i along c.", "The remaining notes are on the crystal's structure and ground state.", "The crystal lies 136 meV per atom above another structure of this formula, one built by analogy with a form of MnIrSi, in space group Pnma.", "Only some starts reach its moments, and DFT often gives such a metal moments that the real one lacks, so this one's may not be real."]}, "run_times": {"this_property": ["r²SCAN single point with independent-particle optics (6 atoms, 1,296 k-points, 82 bands, k·p interpolation between the k-points, spin-polarised): 1.8 min on 4 vCPUs (AMD EPYC)."]}}